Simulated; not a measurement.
{"formula": "SrCa2Rh", "space_group": "Cmcm", "property": "core-level binding energy in X-ray photoemission", "of": {"line": "Rh 3d5/2"}, "method": {"name": "HSE06 without the valence electrons' spin–orbit coupling, with a core electron lifted to the Fermi level on one atom in a supercell of 48 atoms, and the valence electrons relaxed (ΔSCF)", "program": "dft", "known_error": "In our tests without moments, this calculation in HSE06 put 15 measured lines of elements past Ti too low by 0.4 to 2.8 eV, so only differences between one element's crystals should be set against measurements."}, "notes": ["The energies are the calculation's own, with no measured line to set their scale. In the supercell, the DFT code's search for a lower state of the electrons was off. Satellites, vibrations and surfaces are left out."], "structure": {"cell": {"a": 4.187, "b": 12.84, "c": 9.555}, "sites": [["Sr", "4c", 0, 0.0776, 0.25], ["Ca", "8f", 0, 0.3441, 0.0709], ["Rh", "4c", 0, 0.753, 0.25]], "relaxed_in": "r²SCAN", "starting_structure": "a calculated one from the Alexandria database"}, "values": {"binding_energy_from_the_fermi_level_eV": 304.19, "counted_from": "the Fermi level"}, "ground_state": {"method": "r²SCAN", "program": "dft", "energy_above_hull_meV_per_atom": 26, "magnetic_order": "none"}, "notes_on_the_results": {"notes": ["The same calculation in plain r²SCAN gives 306.47 eV. Part of that difference is the core's own, and alike in all of the element's crystals."]}, "run_times": {"this_property": ["HSE06 single point (8 atoms, 96 k-points): 34 s on 16 vCPUs (Intel Xeon).", "HSE06 ΔSCF core-level binding energy from a ground state and a spin-polarised core-hole run (48 atoms, 16 k-points): 31 min on 32 vCPUs (AMD EPYC).", "r²SCAN single point (8 atoms, 96 k-points): 6 s on 4 vCPUs (AMD EPYC).", "r²SCAN ΔSCF core-level binding energy from a ground state and a spin-polarised core-hole run (48 atoms, 16 k-points): 10 min on 16 vCPUs (Intel Xeon).", "Together these used 19 vCPU-hours."]}}